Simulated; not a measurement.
{"formula": "KPuVBr6", "space_group": "P-31c", "property": "Bader charges", "method": {"name": "r²SCAN+U (U = 1 eV on Pu and 1 eV on V), with Bader's analysis of the density", "program": "our DFT code", "known_error": "In our tests on over 100 crystals, our DFT code's and VASP's mean charges of an element differed by 0.01 e in the median, and by about 0.3 e at most, in perchlorates, where our DFT code's match a calculation with all the electrons."}, "notes": ["A Bader charge is not an oxidation state: in a salt it's usually smaller, and in an alloy it also counts how the atoms share the space.", "Our own script averages the atoms' charges, and gives any maximum of the density on a bond between two like atoms of a non-metal or metalloid to those atoms.", "The values leave out spin–orbit coupling.", "The remaining notes are on the crystal's structure and ground state.", "In our tests on five chlorides and bromides, the gap in r²SCAN with a U was up to 1.5 eV too narrow.", "r²SCAN+U can choose the wrong magnetic order, or give one to a crystal that really has none."], "caution": "The crystal's structure or ground state is in some doubt; see the notes after the results.", "values": {"mean_charges_e": {"K": 0.87, "Pu": 1.95, "V": 1.37, "Br": -0.7}, "mean_basin_volumes_Å3": {"K": 23.0, "Pu": 21.7, "V": 12.5, "Br": 41.5}}, "structure": {"cell": {"a": 7.179, "c": 14.284}, "sites": [["K", "2b", 0, 0, 0], ["Pu", "2c", "1/3", "2/3", 0.25], ["V", "2d", "2/3", "1/3", 0.25], ["Br", "12i", 0.0234, 0.3747, 0.64]], "relaxed_in": "r²SCAN+U (U = 1 eV on Pu and 1 eV on V)", "starting_structure": "a calculated one from the Alexandria database"}, "ground_state": {"method": "r²SCAN+U", "program": "our DFT code", "energy_above_hull_meV_per_atom": 26, "magnetic_order": "ferromagnetic", "kind_of_order_is_decided_in_this_method": false}, "notes_on_the_results": {"notes": ["The basins leave out 4% of the cell, where the density is under 0.001 electrons per bohr³.", "The remaining notes are on the crystal's structure and ground state.", "The ground state's moments on plutonium are the spins alone, without the orbital moments that spin–orbit coupling brings. The real moments on plutonium, and their order, may be quite different, or they may vanish.", "The magnetic order is undecided, since the lowest states are too close to rank with confidence.", "An order of the f orbitals shifts atoms by up to 0.02 Å, which is averaged out in the structure that is given."]}, "run_times": {"this_property": ["Our DFT code, r²SCAN+U single point with Bader charges (18 atoms, 75 k-points, spin-polarised): 48 s on 16 vCPUs (AMD EPYC)."]}}